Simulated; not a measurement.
{"formula": "LaAg2", "space_group": "P6/mmm", "property": "Bader charges", "method": {"name": "r²SCAN, with Bader's analysis of the density", "program": "our DFT code", "known_error": "In our tests on over 100 crystals, our DFT code's and VASP's mean charges of an element differed by 0.01 e in the median, and by about 0.3 e at most, in perchlorates, where our DFT code's match a calculation with all the electrons."}, "notes": ["A Bader charge is not an oxidation state: in a salt it's usually smaller, and in an alloy it also counts how the atoms share the space.", "Our own script averages the atoms' charges, and gives any maximum of the density on a bond between two like atoms of a non-metal or metalloid to those atoms.", "Electrons between the atoms, as in an electride, count as an atom's unless the density has a maximum there."], "caution": "The crystal's structure or ground state is in some doubt; see the notes after the results.", "values": {"mean_charges_e": {"La": 1.47, "Ag": -0.74}, "mean_basin_volumes_Å3": {"La": 23.7, "Ag": 25.3}}, "structure": {"cell": {"a": 4.793, "c": 3.734}, "sites": [["La", "1a", 0, 0, 0], ["Ag", "2d", "1/3", "2/3", 0.5]], "relaxed_in": "r²SCAN", "starting_structure": "a calculated one from the Alexandria database"}, "ground_state": {"method": "r²SCAN", "program": "our DFT code", "energy_above_hull_meV_per_atom": 7, "magnetic_order": "none"}, "notes_on_the_results": {"notes": ["The remaining notes are on the crystal's structure and ground state.", "The crystal lies 7 meV per atom above another structure of this formula, one from the Materials Project in space group Imma."]}, "run_times": {"this_property": ["Our DFT code, r²SCAN single point with Bader charges (3 atoms, 3,528 k-points): 15 s on 4 vCPUs (AMD EPYC)."]}}